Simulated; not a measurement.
{"formula": "Ba2WO5", "space_group": "Pnma", "property": "spin–orbit splittings at the band edges", "method": {"name": "r²SCAN with spin–orbit coupling", "program": "dft", "known_error": "In our tests on 11 semiconductors with no atom heavier than tellurium, r²SCAN's split-off energies were typically 5% under the measured ones (in Carrier and Wei, arXiv:cond-mat/0403409), while its gaps are usually too narrow, and its spin splittings have had only one test against measurement (Sakano et al., arXiv:1205.3005)."}, "notes": ["The bands, and so the gap, were made self-consistent with spin–orbit coupling, with no atom moved.", "The crystal has an inversion, which with time reversal keeps every level twofold, so no band's spins are split.", "Coordinates of k are in the reciprocal axes of the conventional cell.", "The remaining notes are on the crystal's structure and ground state.", "In a wide-gap oxide of Ti, V, Nb, Ta, Mo or W, the gap in r²SCAN is typically 0 to 15% below the measured edge of absorption, by our tests."], "values": {"r²SCAN_gap_without_the_coupling_eV": 3.25, "r²SCAN_gap_with_the_coupling_eV": 3.22, "valence_top_at": "near k = (0, 0.36, 0)", "conduction_bottom_at": "zone-boundary point k = (0.5, 0, 0.5)", "valence_spin_splitting_meV": 0, "valence_spin_splitting_coefficient_α_eV_Å": 0, "conduction_spin_splitting_meV": 0, "conduction_spin_splitting_coefficient_α_eV_Å": 0}, "measured": ["Measured: band gap 3.9 eV (powder, UV-vis diffuse reflectance)."], "structure": {"cell": {"a": 7.422, "b": 5.736, "c": 11.533}, "sites": [["Ba", "4c", 0.0218, 0.25, 0.2143], ["Ba", "4c", 0.3229, 0.25, 0.9158], ["W", "4c", 0.322, 0.25, 0.5657], ["O", "4a", 0, 0, 0], ["O", "4c", 0.2251, 0.25, 0.4092], ["O", "4c", 0.4734, 0.25, 0.6947], ["O", "8d", 0.1768, 0.0103, 0.6143]], "relaxed_in": "r²SCAN", "starting_structure": "a calculated one from the Materials Project"}, "ground_state": {"method": "r²SCAN", "program": "dft", "energy_above_hull_meV_per_atom": 0, "magnetic_order": "none"}, "notes_on_the_results": {"notes": ["Without the coupling, neither edge is a threefold level that lies clear of the other bands, so no split-off energy is given."]}, "run_times": {"this_property": ["r²SCAN+SOC single point with band energies (32 atoms, 16 k-points, with a search for the band edges): 22 min on 16 vCPUs (AMD EPYC)."]}}